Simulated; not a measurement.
{"formula": "Pb2Cu7(AsO4)6", "space_group": "P-1", "property": "effective masses", "method": {"name": "r²SCAN without spin–orbit coupling or phonons, as the bare bands' conductivity masses, averaged over each edge's carriers at 300 K", "program": "The DFT code and BoltzTraP2 26.3.1"}, "notes": ["A carrier's mass is the harmonic mean over directions.", "The distance to the next band is the least at one k-point, among the states within 0.1 eV of the edge.", "A density-of-states mass is that of one band with both spins which would hold as many carriers.", "The moments are held in their order, which a real crystal may have lost at 300 K. Another order, even of nearly the same energy, can halve or double a heavy mass.", "Values are capped at 50 mₑ. A heavier mass is only rough, and the interpolation's noise can make it far too light.", "Coordinates of k are in the reciprocal axes of the conventional cell.", "The remaining notes are on the crystal's structure and ground state.", "r²SCAN can choose the wrong magnetic order, or give one to a crystal that really has none."], "caution": "Some of these results are doubtful; see the notes after them.", "values": {"electron_mass_mₑ": 9.1, "electron_masses_by_direction_mₑ": {"at 11° from [110]": 4.8, "at 12° from c": 14, "at 25° from a": 21}, "electron_density_of_states_mass_mₑ": 3.8, "effective_density_of_conduction_states_at_300_K_per_cm3": 1.9e+20, "conduction_bottom_at": "Γ", "distance_to_the_next_conduction_band_of_its_spin_eV": 0.04, "distance_to_the_conduction_bottom_of_the_other_spin_eV": 0.1, "hole_mass_mₑ": 16, "hole_masses_by_direction_mₑ": {"at 13° from [101]": 8.7, "at 28° from the normal to the bc plane": 18, "at 21° from b": "over 50"}, "hole_density_of_states_mass_mₑ": 8.3, "effective_density_of_valence_states_at_300_K_per_cm3": 6e+20, "valence_top_at": "near k = (0.02, 0.29, 0.08)", "distance_to_the_next_valence_band_of_its_spin_eV": 0.01, "distance_to_the_valence_top_of_the_other_spin_eV": 0.12}, "structure": {"cell": {"a": 5.173, "b": 8.353, "c": 11.285, "alpha": 90.33, "beta": 90.59, "gamma": 93.33}, "sites": [["Pb", "2i", 0.4997, 0.5394, 0.3306], ["Cu", "1a", 0, 0, 0], ["Cu", "1e", 0.5, 0.5, 0], ["Cu", "1f", 0.5, 0, 0.5], ["Cu", "2i", 0.0188, 0.7191, 0.8342], ["Cu", "2i", 0.0357, 0.0806, 0.6792], ["As", "2i", 0.027, 0.6607, 0.1147], ["As", "2i", 0.0347, 0.7298, 0.5521], ["As", "2i", 0.4821, 0.0811, 0.2201], ["O", "2i", 0.109, 0.3402, 0.3216], ["O", "2i", 0.1199, 0.7816, 0.9983], ["O", "2i", 0.127, 0.7481, 0.2422], ["O", "2i", 0.1835, 0.9173, 0.5803], ["O", "2i", 0.1874, 0.2481, 0.5553], ["O", "2i", 0.1977, 0.492, 0.1025], ["O", "2i", 0.2303, 0.0968, 0.1236], ["O", "2i", 0.2693, 0.609, 0.5138], ["O", "2i", 0.2925, 0.0469, 0.8156], ["O", "2i", 0.291, 0.3947, 0.8788], ["O", "2i", 0.328, 0.0229, 0.3495], ["O", "2i", 0.3766, 0.7294, 0.7749]], "relaxed_in": "r²SCAN", "starting_structure": "a calculated one from the Materials Project"}, "ground_state": {"method": "r²SCAN", "program": "dft", "energy_above_hull_meV_per_atom": 0, "magnetic_order": "ferrimagnetic"}, "notes_on_the_results": {"notes": ["Holes, whose edge lies at a point near k = (0.02, 0.29, 0.08): 8.72 mₑ at 13° from [101], 17.6 at 28° from the normal to the bc plane and 57 at 21° from b, with a harmonic mean of 15.9. Their density-of-states mass, that of one band with both spins which would hold as many carriers as all their valleys do, is 8.32 mₑ. At the edge's own wavevector, the next band of its spin lies 0.12 eV lower. Among the states within 0.1 eV of the edge, that vertical distance falls to about 0.01 eV. The other spin's edge lies about 0.12 eV lower.", "HSE06 puts the valence top at zone-boundary point k = (0, 0.5, −0.5), so the holes' masses may differ from these.", "The gap of these bands, 1.13 eV, is well under HSE06's, 3.35, but HSE06 can overstate the gaps of such compounds, so either may be the nearer.", "The remaining notes are on the crystal's structure and ground state.", "Without a U, the gap in r²SCAN of a compound with moments on an open d shell can be several times too narrow."], "on_the_method": {"known_error": "We have no test on magnets or on bands as narrow as its electrons' and holes', whose masses depend strongly on the functional, and whose real carriers often hop as small polarons."}}, "run_times": {"this_property": ["r²SCAN single point with band energies, 8 runs (39 atoms, 96 k-points, spin-polarised): from 62 s (bands at 1 k-point) to 2.8 min (bands at 160 k-points) on 16 vCPUs (AMD EPYC), summing to 18 min.", "BoltzTraP2, band interpolation and Boltzmann transport (39 atoms, 17 bands, 319 irreducible k-points): 5 s on 4 vCPUs (AMD EPYC).", "Together these used 4.8 vCPU-hours."]}}